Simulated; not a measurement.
{"material": "amorphous Si₂N₂O", "defect": "interstitial Cu", "method": "These results are calculated by density functional theory, in the hybrid HSE06 unless a key names another functional. The film is modelled by 6 periodic cells, with no surface, which were chosen from 32 for a low energy, a wide gap and few dangling bonds. First the learned potential PET-MAD-S 1.6 quenched 1 from the melt at about 60 K/ps, with springs to keep hot anions from pairing; learned NEP potentials quenched 5 from the melt at about 4 K/ps and a chosen density, with springs against gas molecules, and the learned PET-MAD-S 1.6 annealed those. r²SCAN then aged each by keeping whichever of over 100 local disturbances lowered it, and r²SCAN+rVV10 relaxed it to zero stress. Plain r²SCAN then relaxed its atoms once more. Each site is a random hollow of a cell. The film only relaxes about the defect, and isn't melted or annealed with it, so an impurity that was there during growth may be bonded otherwise. The search can move the defect by a bond or more, and to another place at each charge. Our plane-wave PAW DFT code relaxed each charge at fixed volume and spin, first in r²SCAN (500 eV) from distorted starts and from the neighbouring charges' structures, and then in HSE06 (450 eV) from the best of those, at the k-point (¼, ¼, ¼), with Γ too for the band edges. Spin–orbit coupling and zero-point motion are left out. Charged cells have Kumagai and Oba's correction, and vertical levels that of Gake et al., both in our own code, with the film's dielectric constants from perturbation theory in r²SCAN, at Γ in one to three of its cells.", "known_error": "In our tests, mostly on vacancies, H and main-group guests in oxides and nitrides, a site's thermodynamic level in HSE06 moved by 0.05 eV in VASP at the same structures (root mean square), by 0.2 in a cell four times as large, and by 0.2 with 60% more starts, which moved a mean of six sites by 0.1. Most hardly moved, and a few by 1 eV or more. Those starts moved HSE06's vertical levels by 0.4 eV, and formation energies in both HSE06 and r²SCAN by 0.2, apart from two sites in Si₃N₄. Where we compared them, HSE06's gaps of such cells lay from about 1.5 eV under measured ones (SiO₂ and AlN) to about 1 over (Nb₂O₅), so whether a level near an edge is in a real film's gap isn't settled.", "check_against_measurements": "We found no measured level of an identified defect in an amorphous nitride. In HSE06, eleven vertical levels in amorphous oxides were 0.9 eV from measured absorption, photoemission and detrapping energies (root mean square), which misses our bar of 0.6, though an absorption also has the attraction that these leave out. The error in a change was 1.2 eV, against 2.1 for predicting none. HSE06's thermodynamic levels in two silicate glasses failed against redox potentials in melts: under 80% of pairs were in order, and changes were worse than predicting none. A melt compensates each charge and these cells don't, and the errors follow the defect's charge, by about 1 eV for each unit.", "definitions": "A level is the Fermi level at which two relaxed charges are equal in energy, whatever barrier lies between them. A vertical level keeps the atoms of its first charge, and has no attraction between electron and hole. Each method's edges are its own highest filled and lowest empty levels of the same cell with nothing added. They can be tail states, and they and the film's own traps can lie on the miscoordinated atoms that a fast quench leaves. U is the level at which a charge gains an electron less that at which it loses one. It is given only at sites where every carrier is on or beside the defect, and the spin on the Cu changes in both steps with no bond between anions made or broken, so its mean needn't be the difference of the mean levels. A carrier counts as spread if under about half of it lies in a sphere of 15 atoms' volume. So small a cell can't hold a shallow, hydrogen-like state. A state with no unpaired electron is spin-restricted. Each method has its own state of each charge, which is the lowest that it found, except that one with a spread carrier has to be 0.7 eV lower to count, and one with a carrier trapped elsewhere 0.5 eV. Charges that weren't tried can be lower, as the film itself can trap further carriers. A bond is any contact within 0.45 Å of the covalent radii's sum that no third atom bridges at over 80°. Formation energies have the Fermi level at the method's own valence edge, and exchange atoms with fcc Cu. They leave out what the glass itself gained, where undoing the defect shows a gain. If the Cu held all the change, its formal valence would be the charge. An atom's spin or share is that in its Voronoi cell.", "charges_tried": ["+2", "+1", "0", "−1"], "charges_left_out_as_too_large_for_the_cell": ["+3"], "site": "5 of 6", "place_angstrom": [0.26, 10.46, 7.81], "the_host_cells_atoms_by_number_of_bonds_in_r2scan": {"N": {"2": 1, "3": 41, "4": 2}, "O": {"2": 22}, "Si": {"4": 43, "5": 1}}, "structure_before_relaxing_made_from_the_r2scan_host": {"lattice_angstrom": [[11.337, 0.254, -0.166], [0.25, 10.984, -0.148], [-0.163, -0.148, 10.613]], "positions_angstrom": {"N1": [8.77, 9.13, 2.86], "N2": [8.17, 6.69, 4.06], "N3": [2.21, 6.44, 2.21], "N4": [10.74, 3.15, 1.56], "N5": [10.92, 9.67, 0.27], "N6": [0.51, 2.91, 10.1], "N7": [9.17, 7.46, 9.51], "N8": [11.46, 5.09, 3.51], "N9": [9.17, 4.62, 10.14], "N10": [5.64, 9.97, 2.73], "N11": [2.77, 4.83, 10.33], "N12": [8.68, 7.69, 6.68], "N13": [3.48, 1.18, 2.65], "N14": [6.34, 8.63, 5.38], "N15": [10.79, 10.63, 2.88], "N16": [7.32, 0.22, 6.13], "N17": [9.13, 4.55, 5.44], "N18": [8.39, 0.29, 0.86], "N19": [7.36, 4.24, 8.06], "N20": [2.13, 9.41, 2.17], "N21": [6.39, 2.25, 1.66], "N22": [6.63, 4.73, 0.22], "N23": [3.69, 10.61, 0.24], "N24": [2.83, 3.4, 8.26], "N25": [6.66, 5.74, 5.85], "N26": [4.66, 9.15, 8.93], "N27": [-0.02, 8.02, 7.86], "N28": [7.24, 9.33, 8.19], "N29": [7.6, 2.59, 5.81], "N30": [10.2, 1.32, 5.37], "N31": [10.31, 1.21, 9.96], "N32": [4.44, 4.2, 2.03], "N33": [9.78, 2.94, 7.61], "N34": [3.45, 2.3, 0.21], "N35": [5.73, 0.41, 10.11], "N36": [-0.3, 5.66, 1.09], "N37": [4.19, 8.08, 0.94], "N38": [4.15, 10.43, 4.59], "N39": [1.0, 0.55, 1.45], "N40": [5.65, 1.64, 4.31], "N41": [7.08, 4.03, 3.27], "N42": [8.21, 1.09, 3.54], "N43": [3.41, 0.74, 8.56], "N44": [2.04, 3.66, 2.07], "O45": [8.64, 6.83, 1.38], "O46": [0.62, 1.98, 3.82], "O47": [2.84, 9.79, 6.75], "O48": [6.75, 6.8, 8.35], "O49": [4.02, 7.91, 3.65], "O50": [6.67, 9.06, 0.22], "O51": [5.06, 2.29, 6.97], "O52": [0.52, 1.46, 7.72], "O53": [2.27, 8.54, 9.3], "O54": [2.73, 1.44, 6.12], "O55": [5.36, 10.58, 6.89], "O56": [0.43, 7.13, 10.02], "O57": [11.25, 7.84, 2.88], "O58": [0.29, 3.57, 5.98], "O59": [11.05, 6.5, 5.73], "O60": [10.46, 8.98, 5.14], "O61": [1.41, 10.69, 4.75], "O62": [4.72, 5.31, 7.98], "O63": [9.66, 9.9, 8.8], "O64": [2.25, 6.2, 8.05], "O65": [7.69, 2.3, 9.94], "O66": [6.42, 7.59, 2.35], "Si67": [3.5, 2.73, 1.89], "Si68": [10.39, 7.86, 6.36], "Si69": [8.01, 7.57, 2.63], "Si70": [0.58, 3.35, 2.93], "Si71": [7.11, 1.43, 0.35], "Si72": [10.76, 5.04, 5.11], "Si73": [2.3, 3.22, 9.9], "Si74": [8.93, 10.81, 2.35], "Si75": [6.29, 5.47, 7.53], "Si76": [9.74, 10.73, 10.17], "Si77": [7.59, 3.95, 9.79], "Si78": [2.58, -0.01, 1.77], "Si79": [4.69, 0.44, 3.59], "Si80": [3.08, 7.94, 2.29], "Si81": [6.16, 4.05, 1.64], "Si82": [10.33, 8.99, 3.55], "Si83": [6.17, 1.63, 5.98], "Si84": [8.44, 3.68, 6.85], "Si85": [0.15, 1.75, 0.7], "Si86": [1.32, 7.36, 8.69], "Si87": [10.75, 4.36, 0.34], "Si88": [8.49, 1.17, 5.27], "Si89": [0.49, 6.15, 2.53], "Si90": [9.52, 6.41, 0.11], "Si91": [6.78, 9.85, 6.6], "Si92": [10.94, 2.48, 6.42], "Si93": [6.19, 9.74, 9.46], "Si94": [2.82, 10.85, 5.51], "Si95": [10.83, 2.22, 8.73], "Si96": [7.42, 7.27, 5.51], "Si97": [6.92, 2.29, 3.3], "Si98": [4.01, 0.77, 10.15], "Si99": [7.69, 5.04, 4.53], "Si100": [-0.05, 0.58, 4.32], "Si101": [3.54, 8.89, 10.19], "Si102": [3.5, 2.04, 7.45], "Si103": [8.02, 7.8, 8.29], "Si104": [5.09, 9.05, 4.19], "Si105": [0.59, 9.96, 1.65], "Si106": [10.56, 8.5, 9.36], "Si107": [3.0, 5.06, 1.48], "Si108": [4.04, 10.19, 7.76], "Si109": [3.27, 5.05, 8.63], "Si110": [5.71, 8.76, 1.49], "Cu111": [0.26, 10.46, 7.81]}}, "gap_in_hse06_ev": 4.71, "gap_in_r2scan_ev": 3.81, "levels": [{"charges": "+2/+1", "above_valence_edge_in_hse06_ev": 0.25, "below_conduction_edge_in_hse06_ev": 4.46, "above_valence_edge_in_r2scan_ev": -0.2}, {"charges": "+1/0", "above_valence_edge_in_hse06_ev": 2.96, "below_conduction_edge_in_hse06_ev": 1.75, "above_valence_edge_in_r2scan_ev": 2.11}, {"charges": "0/−1", "above_valence_edge_in_hse06_ev": 2.11, "below_conduction_edge_in_hse06_ev": 2.6, "above_valence_edge_in_r2scan_ev": 1.57}, {"charges": "+1/−1", "above_valence_edge_in_hse06_ev": 2.54, "below_conduction_edge_in_hse06_ev": 2.17, "above_valence_edge_in_r2scan_ev": 1.84}], "vertical_levels": [{"from_charge": "+2", "to_charge": "+1", "above_valence_edge_in_hse06_ev": 1.21, "below_conduction_edge_in_hse06_ev": 3.51}, {"from_charge": "0", "to_charge": "+1", "above_valence_edge_in_hse06_ev": 0.39, "below_conduction_edge_in_hse06_ev": 4.32}, {"from_charge": "0", "to_charge": "−1", "above_valence_edge_in_hse06_ev": 3.66, "below_conduction_edge_in_hse06_ev": 1.05}, {"from_charge": "−1", "to_charge": "0", "above_valence_edge_in_hse06_ev": 0.78, "below_conduction_edge_in_hse06_ev": 3.93}], "u_by_charge_in_hse06_ev": {"+1": 2.71, "0": -0.85}, "states_in_hse06": [{"charge": "+2", "unpaired_electrons": 1, "carriers": "on or beside the defect", "lowest_of_the_charges_tried_at_fermi_levels": "below 0.25 eV", "formation_energy_in_r2scan_ev": 0.44, "correction_included_in_hse06_ev": 1.36, "bonds_of_the_added_Cu": "N at 1.92, O at 1.93, N at 2.15, O at 2.24 Å", "atoms_with_most_spin": [{"atom": "Cu111", "spin": 0.69}, {"atom": "N16", "spin": 0.1, "from_the_added_atom_angstrom": 1.9, "bonds": "Si at 1.67, Si at 1.68, Cu at 1.92 Å"}], "unpaired_electrons_tried_in_either_method": [1], "starts": {"HSE06": 1, "r²SCAN": 20}, "largest_force_ev_per_angstrom": 0.009, "relaxed_positions_of_atoms_that_moved_over_0.15_angstrom": {"N16": [8.23, -0.42, 6.14], "N17": [9.01, 4.37, 5.45], "N24": [2.67, 3.49, 8.23], "N26": [4.76, 9.32, 8.8], "N27": [-0.1, 8.14, 7.8], "N29": [7.52, 2.2, 6.09], "N43": [3.62, 0.91, 8.44], "O47": [3.08, 9.9, 6.71], "O51": [4.85, 2.64, 6.78], "O53": [2.31, 8.63, 9.16], "O55": [5.82, 11.03, 6.7], "O59": [10.98, 6.28, 5.87], "O60": [10.53, 8.79, 5.15], "Si68": [10.32, 7.64, 6.36], "Si72": [10.67, 4.89, 5.1], "Si83": [5.89, 1.68, 6.02], "Si84": [8.36, 3.52, 6.91], "Si88": [8.54, 1.0, 5.31], "Si91": [7.08, 9.83, 6.54], "Si101": [3.59, 8.98, 10.05], "Si102": [3.37, 2.21, 7.37], "Si108": [4.3, 10.42, 7.62], "Cu111": [-1.25, 9.81, 7.1]}}, {"charge": "+1", "unpaired_electrons": 0, "carriers": "on or beside the defect", "lowest_of_the_charges_tried_at_fermi_levels": "above 0.25 eV and below 2.54 eV", "formation_energy_in_r2scan_ev": 0.24, "correction_included_in_hse06_ev": 0.41, "bonds_of_the_added_Cu": "O at 1.87, N at 1.90 Å", "other_minima": [{"uncorrected_energy_over_this_in_hse06_ev": 0.07, "unpaired_electrons": 0}], "unpaired_electrons_tried_in_either_method": [0, 2], "starts": {"HSE06": 2, "r²SCAN": 18}, "largest_force_ev_per_angstrom": 0.032, "relaxed_positions_of_atoms_that_moved_over_0.15_angstrom": {"N16": [8.05, -0.43, 5.89], "N17": [9.0, 4.39, 5.44], "N24": [2.69, 3.47, 8.24], "N26": [4.76, 9.31, 8.79], "N29": [7.52, 2.22, 6.08], "N43": [3.6, 0.9, 8.44], "O47": [3.07, 9.89, 6.71], "O51": [4.86, 2.61, 6.78], "O53": [2.36, 8.56, 9.13], "O55": [5.77, 11.01, 6.69], "O59": [10.92, 6.36, 5.82], "O60": [10.55, 8.83, 5.12], "Si83": [5.9, 1.66, 6.01], "Si84": [8.35, 3.53, 6.9], "Si88": [8.51, 1.02, 5.25], "Si91": [7.03, 9.82, 6.48], "Si101": [3.6, 8.96, 10.03], "Si102": [3.38, 2.2, 7.37], "Si108": [4.29, 10.41, 7.61], "Cu111": [-1.72, 10.26, 7.27]}}, {"charge": "0", "unpaired_electrons": 1, "carriers": "on or beside the defect", "formation_energy_in_r2scan_ev": 2.35, "bonds_of_the_added_Cu": "O at 1.87, N at 1.91, Si at 2.25 Å", "atoms_with_most_spin": [{"atom": "Cu111", "spin": 0.42}, {"atom": "Si95", "spin": 0.25, "from_the_added_atom_angstrom": 2.2, "bonds": "N at 1.68, O at 1.70, N at 1.73, Cu at 2.25 Å"}], "unpaired_electrons_tried_in_either_method": [1], "starts": {"HSE06": 2, "r²SCAN": 24}, "largest_force_ev_per_angstrom": 0.027, "relaxed_positions_of_atoms_that_moved_over_0.15_angstrom": {"N6": [0.59, 2.98, 10.21], "N16": [8.05, -0.4, 5.93], "N17": [9.01, 4.42, 5.44], "N24": [2.71, 3.5, 8.25], "N26": [4.75, 9.32, 8.78], "N29": [7.49, 2.25, 6.04], "N30": [10.21, 1.47, 5.29], "N43": [3.61, 0.92, 8.46], "O47": [3.05, 9.92, 6.72], "O51": [4.85, 2.63, 6.78], "O52": [0.39, 1.31, 7.7], "O53": [2.33, 8.6, 9.15], "O55": [5.75, 11.02, 6.68], "O59": [10.93, 6.4, 5.78], "O63": [9.62, 9.79, 9.01], "Si76": [9.76, 10.68, 10.36], "Si83": [5.88, 1.69, 6.0], "Si84": [8.35, 3.53, 6.88], "Si91": [7.0, 9.83, 6.47], "Si95": [10.24, 1.4, 8.33], "Si101": [3.59, 8.98, 10.04], "Si102": [3.38, 2.22, 7.38], "Si106": [10.58, 8.4, 9.47], "Si108": [4.27, 10.43, 7.62], "Cu111": [-1.93, 10.36, 7.5]}}, {"charge": "−1", "unpaired_electrons": 0, "carriers": "on or beside the defect", "lowest_of_the_charges_tried_at_fermi_levels": "above 2.54 eV", "formation_energy_in_r2scan_ev": 3.91, "correction_included_in_hse06_ev": -0.01, "bonds_of_the_added_Cu": "N at 2.04, O at 2.16, Si at 2.18, Si at 2.37 Å", "unpaired_electrons_tried_in_either_method": [0], "starts": {"HSE06": 1, "r²SCAN": 29}, "largest_force_ev_per_angstrom": 0.045, "relaxed_positions_of_atoms_that_moved_over_0.15_angstrom": {"N6": [0.64, 2.98, 10.19], "N16": [7.17, 0.15, 6.05], "N30": [10.24, 1.58, 5.21], "O46": [0.75, 1.99, 3.73], "O52": [0.35, 1.28, 7.63], "O63": [9.52, 9.77, 8.95], "Si85": [0.2, 1.78, 0.51], "Si87": [10.86, 4.33, 0.24], "Si91": [6.63, 9.78, 6.56], "Si95": [10.16, 1.39, 8.23], "Cu111": [-2.4, 10.73, 7.43]}}]}